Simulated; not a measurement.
{"formula": "CoNi3Cu2", "space_group": "P-3m1", "property": "relaxed structure and formation energy", "method": {"name": "r²SCAN", "program": "dft", "known_error": "On magnetic metals in our tests, it missed measured formation enthalpies by 0.08 eV per atom and volumes by 2% on average. Its competing phases and elements may have used any of our builds. Put on one zero, their energies agreed within 0.13 meV per atom in nine of ten, but about one magnetic run in fifty ended in another state."}, "notes": ["A learned potential took the relaxation's first steps, and DFT finished it. No distortion of lower symmetry was looked for, except any that an order of spins or orbitals brings, so the crystal may be unstable against one.", "The hull is built from a list of measured and predicted phases of these elements, in the same method. Most of those were relaxed by a learned potential and then loosely by DFT, which in a few left the potential's cell as it was.", "In our tests the cohesive energies of 22 transition metals missed by 0.4 eV per atom on average, and a compound carries its elements' errors in proportion.", "The states at the Fermi level are averaged over about 0.1 eV.", "A label such as Cu1 counts that element's sites, in the structure's order.", "The formation energy is relative to ferromagnetic fcc Co (lower in r²SCAN than its usual form), ferromagnetic fcc Ni and fcc Cu.", "Our list of phases has no other structure of this formula, so none was compared.", "r²SCAN puts the magnetic metals Cr, Fe and Co too low in energy beside many of their compounds, so one that has been made can seem unstable, most of all where that element is among its competing phases. In our tests, the formation energies of CoSb, Co₂P, Zr₂Co, HfCo₂, FeGe, FeSi and Cr₃Si lay about 0.1 to 0.2 eV per atom above measured ones, but those of Pt's alloys with Cr or Fe (CrPt₃, FePt, FePt₃ and Fe₃Pt) lay about as far below.", "r²SCAN can give a metal moments that are too large, or that the real one lacks, and can choose the wrong order."], "caution": "Some of these results are doubtful; see the notes after them.", "structure": {"cell": {"a": 4.957, "c": 6.147}, "sites": [["Co", "2d", "1/3", "2/3", 0.3424], ["Ni", "6i", 0.167, 0.833, 0.6628], ["Cu", "1a", 0, 0, 0], ["Cu", "3e", 0.5, 0, 0]], "relaxed_in": "r²SCAN", "before_relaxation": {"source": "a calculated one from the Alexandria database", "space_group": "P-3m1", "cell": {"a": 5.015, "c": 6.184}, "sites": [["Co", "2d", "1/3", "2/3", 0.3443], ["Ni", "6i", 0.1669, 0.8331, 0.6623], ["Cu", "1a", 0, 0, 0], ["Cu", "3e", 0.5, 0, 0]]}}, "values": {"formation_energy_eV_per_atom": 0.05, "energy_above_hull_meV_per_atom": 59, "cohesive_energy_eV_per_atom": 4.36, "band_gap_eV": 0.0, "states_at_fermi_level_per_eV_per_atom": 0.95, "unenhanced_sommerfeld_coefficient_mJ_per_K2_per_mol_of_atoms": 2.25, "density_g_per_cm3": 9.19, "volume_Å3_per_atom": 10.9, "magnetic_order": "ferromagnetic", "kind_of_order_is_decided_in_this_method": false, "net_moment_μB_per_formula_unit": 3.83, "dimensions_of_bonding": 3, "is_polar": false, "nearest_neighbours_Å": {"Co–Ni": 2.43, "Cu–Cu": 2.48}, "neighbours": {"Co": "9 Ni (3 at 2.43 and 6 at 2.48 Å) and 3 Cu at 2.54 Å [cuboctahedron]", "Ni": "3 Co (1 at 2.43 and 2 at 2.48 Å), 6 Ni (2 at 2.46, 2 at 2.47 and 2 at 2.48 Å) and 3 Cu at 2.52 Å [cuboctahedron]", "Cu1": "6 Cu at 2.48 Å and 6 Ni at 2.52 Å [cuboctahedron]", "Cu2": "6 Cu at 2.48 Å, 4 Ni at 2.52 Å and 2 Co at 2.54 Å [cuboctahedron]"}, "shortest_distances_of_other_pairs_Å": {"Co–Co": 3.46}, "lowest_mixture_of_other_formulas": [{"formula": "CoNi8", "space_group": "I4/mmm", "share_of_atoms": 0.429, "formation_energy_eV_per_atom": -0.007, "structure_is_from": "Alexandria"}, {"formula": "Cu", "share_of_atoms": 0.333}, {"formula": "CoNi", "space_group": "Pmma", "share_of_atoms": 0.238, "formation_energy_eV_per_atom": -0.024, "structure_is_from": "our own calculations"}], "energy_above_that_mixture_meV_per_atom": 59}, "notes_on_the_results": {"notes": ["The magnetic order is undecided, since the lowest states are too close to rank with confidence."]}, "run_times": {"relaxation_and_ground_state": ["The learned potential PET-OMat, first guess at the structure, which DFT may not use (12 atoms): 13 s on 4 vCPUs (Intel Xeon).", "r²SCAN single point, 6 runs (12 atoms): from 16 s (100 k-points, spin-polarised) to 37 s (288 k-points, spin-polarised, light settings) on 4 vCPUs (Intel Xeon), summing to 2.6 min.", "r²SCAN single point, 10 runs (spin-polarised): from 12 s (12 atoms, 800 k-points) to 2.2 min (48 atoms, 96 k-points, light settings) on 16 vCPUs, summing to 7.0 min.", "r²SCAN relaxation, 3 runs (spin-polarised, 5 steps): from 20 s (12 atoms, 288 k-points) to 59 s (24 atoms, 400 k-points) on 16 vCPUs, summing to 2.1 min.", "r²SCAN single point with band energies (12 atoms, 800 k-points, bands at 195 k-points, spin-polarised): 22 s on 16 vCPUs (AMD EPYC).", "Together these used 2.7 vCPU-hours."]}}